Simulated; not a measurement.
{"formula": "Pb2ZrTiO6", "space_group": "R3m", "property": "surface energy and band edges", "of": {"face": "(1 1 -2 0)", "termination": "O, with half a plane of O at 0.09 Å and Pb2ZrTiO2 at 1.52 Å beneath it as cut"}, "method": {"name": "r²SCAN on a slab, with HSE06 for the band edges that are marked so", "program": "dft", "known_error": "In our tests on ten faces, ionisation energies were on average 0.4 eV off in HSE06 and 0.8 in r²SCAN, and up to 1.1 and 1.7 too low (MgO), and seven faces' affinities 0.3 and 0.4 eV off on average, and up to 0.9 and 1.2; the surface energy is untested."}, "notes": ["The band edges are the crystal's own, and leave out the face's states in the gap.", "The cut isn't flat, but goes round some atoms.", "The slab is bare and stoichiometric. A learned potential (PET-OMat) chose its cut and starting positions, from which r²SCAN relaxed it, with its middle held. A reconstruction may have been missed.", "The remaining notes are on the crystal's structure and ground state.", "In a wide-gap oxide of Ti, V, Nb, Ta, Mo or W, the gap in r²SCAN is typically 0 to 15% below the measured edge of absorption, by our tests."], "caution": "Some of these results are doubtful; see the notes after them.", "structure": {"cell": {"a": 5.735, "c": 14.245}, "sites": [["Pb", "3a", 0, 0, 0], ["Pb", "3a", 0, 0, 0.4975], ["Zr", "3a", 0, 0, 0.7296], ["Ti", "3a", 0, 0, 0.2297], ["O", "9b", 0.1667, 0.8333, 0.2936], ["O", "9b", 0.1768, 0.8232, 0.7987]], "relaxed_in": "r²SCAN", "starting_structure": "a calculated one from the Materials Project", "slab": {"atoms": 60, "thickness_A": 17.2, "surface_cell": {"a": 5.79, "b": 8.15, "gamma": 89.2}}}, "values": {"surface_energy_J_per_m2": 0.88, "ionisation_energy_eV": 5.0, "electron_affinity_eV": 2.0, "ionisation_energy_hse06_eV": 5.38, "electron_affinity_hse06_eV": 1.5, "gap_at_face_eV": 2.8, "empty_surface_states_below_conduction_bottom_eV": 0.2, "tensile_surface_stress_averaged_over_directions_N_per_m": 1.0, "outer_atoms_move_out_from_slab_middle_A": {"O": -0.34}}, "ground_state": {"method": "r²SCAN", "program": "dft", "energy_above_hull_meV_per_atom": 31, "magnetic_order": "none"}, "notes_on_the_results": {"notes": ["Relaxing forms new Pb–O bonds of 2.17 Å in place of severed ones.", "It moves Pb atoms by up to 2.0 Å, so the values are of a face that has rearranged, and may no longer end as it was cut.", "The surface stress isn't converged with thickness: a thinner slab gives 1.4 N/m.", "The cut breaks 8.5 Ti–O (1.89 to 2.09 Å) and 4.2 Pb–O (2.44 Å) bonds per nm², besides 17.0 Pb–O (2.91 to 2.92 Å) contacts, for the two new faces together.", "The values leave out spin–orbit coupling, which takes the crystal's gap from 3.00 to 2.96 eV, and can move both band edges.", "The remaining notes are on the crystal's structure and ground state.", "Another structure of this formula, one from the Materials Project in space group P4mm, lies 10 meV per atom below the crystal."]}, "run_times": {"this_property": ["The learned potential PET-OMat, first guess at the structure, which DFT may not use (10 atoms): 7 s on 4 vCPUs (AMD EPYC).", "The learned potential PET-OMat, screening and relaxations of candidate slabs, 5 runs (at most 128 atoms): from 2.8 min (1 face) to 13 min (13 faces) on 16 vCPUs (AMD EPYC), summing to 27 min.", "r²SCAN relaxation in a fixed cell, 2 runs (6 k-points, cell with vacuum): 36 s (40 atoms, 11 steps) and 71 s (60 atoms, 10 steps) on 16 vCPUs (AMD EPYC).", "r²SCAN single point, 19 runs: from 24 s (40 atoms, 12 k-points, cell with vacuum) to 14 min (100 atoms, 60 k-points, cell with vacuum) on 16 vCPUs (AMD EPYC), summing to 56 min.", "r²SCAN single point, 7 runs: from 15 s (10 atoms, 108 k-points) to 37 s (20 atoms, 72 k-points) on 4 vCPUs (AMD EPYC), summing to 2.7 min.", "r²SCAN single point with band energies (60 atoms, 12 k-points, bands at 29 k-points, cell with vacuum): 88 s on 16 vCPUs (AMD EPYC).", "r²SCAN single point with band energies, 2 runs (10 atoms, bands at 1 k-point): 7 s (50 k-points) and 7 s (4×4×4 k-mesh) on 4 vCPUs (AMD EPYC).", "HSE06 single point with band energies (10 atoms, 50 k-points, bands at 2 k-points): 22 s on 16 vCPUs (AMD EPYC).", "HSE06 single point (40 atoms, 6 k-points, cell with vacuum): 11 min on 16 vCPUs (AMD EPYC).", "Together these used 26 vCPU-hours.", "These runs were for 7 cuts of its faces together."]}}